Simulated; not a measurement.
{"formula": "IrTe5", "space_group": "C2/m", "property": "Mössbauer parameters", "of": {"nucleus": "193Ir"}, "method": {"name": "r²SCAN+rVV10", "program": "dft", "known_error": "These runs use's own PAW data, which differ from the ground state's."}, "notes": ["Spin–orbit coupling is left out, which can move the gradients at and beside Ir and Te. In our tests it moved some heavy elements' by next to nothing, and Bi's in Bi₂Se₃ by over half.", "Where the asymmetry is near 1, the signs and Vzz's axis say little."], "values": {"sites": {"Ir": {"isomer_shift_mm_per_s": -0.83, "quadrupole_splitting_mm_per_s": 1.65, "Vzz_1e21_V_per_m2": 9.64, "asymmetry": 0.84, "Vzz_axis": "towards a neighbouring Te"}}}, "structure": {"cell": {"a": 12.631, "b": 4.062, "c": 7.696, "beta": 121.03}, "sites": [["Ir", "2a", 0, 0, 0], ["Te", "2d", 0, 0.5, 0.5], ["Te", "4i", 0.1546, 0, 0.8617], ["Te", "4i", 0.3758, 0, 0.7474]], "relaxed_in": "r²SCAN+rVV10", "starting_structure": "a calculated one from the Alexandria database"}, "ground_state": {"method": "r²SCAN+rVV10", "program": "dft", "energy_above_hull_meV_per_atom": 65, "magnetic_order": "none"}, "notes_on_the_results": {"notes": ["The parameters are for atoms at rest. Velocities are for the γ ray of 73 keV. The splitting has the sign of eQVzz, for the ground level's tabulated quadrupole moment Q of +751 mb (Stone, IAEA, INDC(NDS)-0833, 2021).", "By Löwdin's projections in the DFT code, Ir's d orbitals hold 8.11 electrons, and dxy + dx²−y² − (dxz + dyz)/2 − dz² is +0.04, with z along the axis of Vzz. These counts move charge from anions to cations, so they compare only between sites with like neighbours, and to about 0.03 electron. A positive imbalance makes Vzz more positive, but uneven p orbitals, which aren't counted, often outweigh it.", "The isomer shift is against Ir metal, from the density at the nucleus by a straight line that is fitted to the measured shifts of 7 sites. So few sites make the known error itself unsure, and five of them are complex ions, which we calculated in salts of our own choice."]}, "run_times": {"this_property": ["r²SCAN+rVV10 single point with electric field gradients (6 atoms, 2,673 k-points): 46 s on 16 vCPUs (Intel Xeon).", "r²SCAN+rVV10 single point with electric field gradients on a coarser k-mesh as a check (6 atoms, 1,152 k-points): 1.9 min on 4 vCPUs (Intel Xeon).", "r²SCAN+rVV10 single point (6 atoms, 576 k-points): 13 s on 16 vCPUs (AMD EPYC).", "Together these used 23 vCPU-minutes."]}}